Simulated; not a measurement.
{"material": "amorphous Zn₀.₇Y₀.₃O₀.₇N₀.₃ on 4H-SiC", "family": "amorphous insulators on GaN and silicon carbide", "design": {"channel": "4H-SiC", "host": "Zn", "guest": "Y", "share": 0.3, "nitrogen": 0.3}, "what": "one periodic stack of amorphous Zn₀.₇Y₀.₃O₀.₇N₀.₃ and 4H-SiC(0001), with two interfaces", "formula": "Y18Zn42C120H24N22O48Si120", "method": "Quenched from the melt with the learned potential PET-MAD, and partly relaxed in r²SCAN with the channel's inner planes held. The barriers use this stack's line-up, HSE06 edges for the channel, and dielectric-dependent PBE0 edges for the vibrating glass. The channel is two mirrored halves, whose backs are capped with hydrogen and face each other across a gap.", "check_against_measurements": {"summary": "Barriers for holes were compared with 18 photoemission values from three groups, mostly of simple oxides on GaN. A change of insulator within one group's values was 0.63 eV off, against 1.03 eV for predicting no change, but among the metal oxides alone it was hardly better than predicting no change. Barriers for electrons failed the same check (1.6 eV off, no better than no change), and oxynitrides, the interface's own dipole and the other properties are unchecked.", "properties": {"barrier for holes": {"bar": "missed, with an error in a change of 0.63 eV, where 0.5 was allowed and predicting no change gives 1.03", "least_change_taken_as_resolved": "0.65 eV"}}, "failed": {"barrier for electrons": "an error in a change of 1.63 eV, against a bar of 0.50 and 1.60 for predicting no change"}}, "caveats": ["The hybrid's gaps of these glasses can miss those of real films by about 2 eV either way. Silica's is 9.9 eV against a measured 8.9 (Afanas'ev and Stesmans, 2000), and MgO's barriers on GaN are 2.3 eV for holes and 0.1 for electrons, against a measured 1.2 and 2.8 (Supardan and colleagues, 2019)."], "caution": "Some of these results are doubtful; see the notes after them.", "quench_ps": 13.8, "barriers_ev": {"electrons": -1.795, "holes": 1.34}, "r2scan_gap_at_one_k_point_ev": 0.704, "largest_force_left_ev_angstrom": 0.074, "structure_from_learned_potential": {"lattice_angstrom": [[9.228, 5.328, 0.0], [-9.228, 5.328, 0.0], [0.0, 0.0, 48.922]], "sites_fractional": [["Si", 0.0001, 0.5017, 0.562], ["Si", 0.1659, 0.8382, 0.5604], ["Si", 0.0034, 0.009, 0.5599], ["Si", 0.1665, 0.3369, 0.5522], ["Si", 0.3299, 0.6738, 0.561], ["Si", 0.3378, 0.173, 0.5627], ["Si", 0.496, 0.5029, 0.5603], ["Si", 0.6666, 0.8339, 0.5603], ["Si", 0.4997, 0.0029, 0.5607], ["Si", 0.6694, 0.3391, 0.561], ["Si", 0.8366, 0.6705, 0.5604], ["Si", 0.8285, 0.1636, 0.5604], ["C", 0.1643, 0.6697, 0.5477], ["C", 0.3338, 0.0045, 0.548], ["C", 0.1715, 0.1721, 0.547], ["C", 0.3312, 0.5068, 0.547], ["C", 0.4996, 0.8355, 0.5478], ["C", 0.5005, 0.3373, 0.5478], ["C", 0.6661, 0.6679, 0.5473], ["C", 0.833, 0.0011, 0.5472], ["C", 0.666, 0.1693, 0.5476], ["C", 0.8361, 0.503, 0.5474], ["C", 0.0015, 0.8401, 0.5473], ["C", 0.9966, 0.3327, 0.5476], ["Si", 0.1659, 0.6676, 0.5091], ["Si", 0.3337, 0.0011, 0.5093], ["Si", 0.1679, 0.1667, 0.508], ["Si", 0.3339, 0.5021, 0.5079], ["Si", 0.4998, 0.8338, 0.5091], ["Si", 0.5005, 0.3337, 0.5093], ["Si", 0.6669, 0.6667, 0.509], ["Si", 0.8326, 0.9993, 0.5088], ["Si", 0.666, 0.1669, 0.5091], ["Si", 0.8338, 0.5007, 0.5091], ["Si", 1.0, 0.8341, 0.5089], ["Si", 0.9983, 0.3332, 0.5081], ["C", 0.1667, 0.5, 0.4959], ["C", 0.3333, 0.8333, 0.4959], ["C", 0.1667, 1.0, 0.4959], ["C", 0.3333, 0.3333, 0.4959], ["C", 0.5, 0.6667, 0.4959], ["C", 0.5, 0.1667, 0.4959], ["C", 0.6667, 0.5, 0.4959], ["C", 0.8333, 0.8333, 0.4959], ["C", 0.6667, 1.0, 0.4959], ["C", 0.8333, 0.3333, 0.4959], ["C", 0.0, 0.6667, 0.4959], ["C", 0.0, 0.1667, 0.4959], ["Si", 0.1667, 0.5, 0.4572], ["Si", 0.3333, 0.8333, 0.4572], ["Si", 0.1667, 1.0, 0.4572], ["Si", 0.3333, 0.3333, 0.4572], ["Si", 0.5, 0.6667, 0.4572], ["Si", 0.5, 0.1667, 0.4572], ["Si", 0.6667, 0.5, 0.4572], ["Si", 0.8333, 0.8333, 0.4572], ["Si", 0.6667, 1.0, 0.4572], ["Si", 0.8333, 0.3333, 0.4572], ["Si", 0.0, 0.6667, 0.4572], ["Si", 0.0, 0.1667, 0.4572], ["C", 0.1667, 0.6667, 0.4443], ["C", 0.3333, 0.0, 0.4443], ["C", 0.1667, 0.1667, 0.4443], ["C", 0.3333, 0.5, 0.4443], ["C", 0.5, 0.8333, 0.4443], ["C", 0.5, 0.3333, 0.4443], ["C", 0.6667, 0.6667, 0.4443], ["C", 0.8333, 0.0, 0.4443], ["C", 0.6667, 0.1667, 0.4443], ["C", 0.8333, 0.5, 0.4443], ["C", 0.0, 0.8333, 0.4443], ["C", 0.0, 0.3333, 0.4443], ["Si", 0.1667, 0.6667, 0.4057], ["Si", 0.3333, 0.0, 0.4057], ["Si", 0.1667, 0.1667, 0.4057], ["Si", 0.3333, 0.5, 0.4057], ["Si", 0.5, 0.8333, 0.4057], ["Si", 0.5, 0.3333, 0.4057], ["Si", 0.6667, 0.6667, 0.4057], ["Si", 0.8333, 0.0, 0.4057], ["Si", 0.6667, 0.1667, 0.4057], ["Si", 0.8333, 0.5, 0.4057], ["Si", 0.0, 0.8333, 0.4057], ["Si", 0.0, 0.3333, 0.4057], ["C", 1.0, 0.5, 0.393], ["C", 0.1667, 0.8333, 0.393], ["C", 0.0, 0.0, 0.393], ["C", 0.1667, 0.3333, 0.393], ["C", 0.3333, 0.6667, 0.393], ["C", 0.3333, 0.1667, 0.393], ["C", 0.5, 0.5, 0.393], ["C", 0.6667, 0.8333, 0.393], ["C", 0.5, 1.0, 0.393], ["C", 0.6667, 0.3333, 0.393], ["C", 0.8333, 0.6667, 0.393], ["C", 0.8333, 0.1667, 0.393], ["Si", 1.0, 0.5, 0.3543], ["Si", 0.1667, 0.8333, 0.3543], ["Si", 0.0, 0.0, 0.3543], ["Si", 0.1667, 0.3333, 0.3543], ["Si", 0.3333, 0.6667, 0.3543], ["Si", 0.3333, 0.1667, 0.3543], ["Si", 0.5, 0.5, 0.3543], ["Si", 0.6667, 0.8333, 0.3543], ["Si", 0.5, 1.0, 0.3543], ["Si", 0.6667, 0.3333, 0.3543], ["Si", 0.8333, 0.6667, 0.3543], ["Si", 0.8333, 0.1667, 0.3543], ["C", 0.1667, 0.6667, 0.3414], ["C", 0.3333, 0.0, 0.3414], ["C", 0.1667, 0.1667, 0.3414], ["C", 0.3333, 0.5, 0.3414], ["C", 0.5, 0.8333, 0.3414], ["C", 0.5, 0.3333, 0.3414], ["C", 0.6667, 0.6667, 0.3414], ["C", 0.8333, 0.0, 0.3414], ["C", 0.6667, 0.1667, 0.3414], ["C", 0.8333, 0.5, 0.3414], ["C", 0.0, 0.8333, 0.3414], ["C", 0.0, 0.3333, 0.3414], ["H", 0.1667, 0.6667, 0.3195], ["H", 0.3333, 0.0, 0.3195], ["H", 0.1667, 0.1667, 0.3195], ["H", 0.3333, 0.5, 0.3195], ["H", 0.5, 0.8333, 0.3195], ["H", 0.5, 0.3333, 0.3195], ["H", 0.6667, 0.6667, 0.3195], ["H", 0.8333, 0.0, 0.3195], ["H", 0.6667, 0.1667, 0.3195], ["H", 0.8333, 0.5, 0.3195], ["H", 0.0, 0.8333, 0.3195], ["H", 0.0, 0.3333, 0.3195], ["Si", 0.0037, 0.4978, 0.9988], ["Si", 0.1623, 0.8298, 0.0009], ["Si", 0.9999, 0.9956, 0.9988], ["Si", 0.1695, 0.3303, 0.9981], ["Si", 0.3335, 0.6692, 0.9998], ["Si", 0.3382, 0.1672, 0.9994], ["Si", 0.4988, 0.5025, 0.0006], ["Si", 0.6688, 0.8287, 0.9977], ["Si", 0.5086, 0.0044, 0.0019], ["Si", 0.6703, 0.3331, 0.0018], ["Si", 0.8325, 0.6625, 0.0003], ["Si", 0.8397, 0.1659, 0.9977], ["C", 0.1668, 0.6659, 0.0129], ["C", 0.3347, 0.9987, 0.0123], ["C", 0.1686, 0.1642, 0.0116], ["C", 0.3315, 0.5002, 0.0124], ["C", 0.5033, 0.8328, 0.0125], ["C", 0.5014, 0.3346, 0.0128], ["C", 0.6675, 0.6653, 0.0128], ["C", 0.8344, 0.9972, 0.0117], ["C", 0.6736, 0.1687, 0.0138], ["C", 0.8379, 0.4997, 0.0131], ["C", 0.998, 0.8309, 0.0132], ["C", 0.0044, 0.3321, 0.0119], ["Si", 0.1664, 0.6661, 0.0514], ["Si", 0.3333, 0.9999, 0.0514], ["Si", 0.1666, 0.1663, 0.0508], ["Si", 0.3324, 0.4999, 0.0512], ["Si", 0.501, 0.833, 0.0512], ["Si", 0.5, 0.3336, 0.0515], ["Si", 0.667, 0.667, 0.0513], ["Si", 0.8333, 0.9996, 0.0506], ["Si", 0.6687, 0.1671, 0.0518], ["Si", 0.8347, 0.5001, 0.0515], ["Si", 0.9992, 0.833, 0.0515], ["Si", 0.0007, 0.3329, 0.0507], ["C", 0.1667, 0.5, 0.0642], ["C", 0.3333, 0.8333, 0.0642], ["C", 0.1667, 1.0, 0.0642], ["C", 0.3333, 0.3333, 0.0642], ["C", 0.5, 0.6667, 0.0642], ["C", 0.5, 0.1667, 0.0642], ["C", 0.6667, 0.5, 0.0642], ["C", 0.8333, 0.8333, 0.0642], ["C", 0.6667, 1.0, 0.0642], ["C", 0.8333, 0.3333, 0.0642], ["C", 0.0, 0.6667, 0.0642], ["C", 0.0, 0.1667, 0.0642], ["Si", 0.1667, 0.5, 0.1029], ["Si", 0.3333, 0.8333, 0.1029], ["Si", 0.1667, 1.0, 0.1029], ["Si", 0.3333, 0.3333, 0.1029], ["Si", 0.5, 0.6667, 0.1029], ["Si", 0.5, 0.1667, 0.1029], ["Si", 0.6667, 0.5, 0.1029], ["Si", 0.8333, 0.8333, 0.1029], ["Si", 0.6667, 1.0, 0.1029], ["Si", 0.8333, 0.3333, 0.1029], ["Si", 0.0, 0.6667, 0.1029], ["Si", 0.0, 0.1667, 0.1029], ["C", 0.1667, 0.6667, 0.1158], ["C", 0.3333, 0.0, 0.1158], ["C", 0.1667, 0.1667, 0.1158], ["C", 0.3333, 0.5, 0.1158], ["C", 0.5, 0.8333, 0.1158], ["C", 0.5, 0.3333, 0.1158], ["C", 0.6667, 0.6667, 0.1158], ["C", 0.8333, 0.0, 0.1158], ["C", 0.6667, 0.1667, 0.1158], ["C", 0.8333, 0.5, 0.1158], ["C", 0.0, 0.8333, 0.1158], ["C", 0.0, 0.3333, 0.1158], ["Si", 0.1667, 0.6667, 0.1544], ["Si", 0.3333, 0.0, 0.1544], ["Si", 0.1667, 0.1667, 0.1544], ["Si", 0.3333, 0.5, 0.1544], ["Si", 0.5, 0.8333, 0.1544], ["Si", 0.5, 0.3333, 0.1544], ["Si", 0.6667, 0.6667, 0.1544], ["Si", 0.8333, 0.0, 0.1544], ["Si", 0.6667, 0.1667, 0.1544], ["Si", 0.8333, 0.5, 0.1544], ["Si", 0.0, 0.8333, 0.1544], ["Si", 0.0, 0.3333, 0.1544], ["C", 1.0, 0.5, 0.1672], ["C", 0.1667, 0.8333, 0.1672], ["C", 0.0, 0.0, 0.1672], ["C", 0.1667, 0.3333, 0.1672], ["C", 0.3333, 0.6667, 0.1672], ["C", 0.3333, 0.1667, 0.1672], ["C", 0.5, 0.5, 0.1672], ["C", 0.6667, 0.8333, 0.1672], ["C", 0.5, 1.0, 0.1672], ["C", 0.6667, 0.3333, 0.1672], ["C", 0.8333, 0.6667, 0.1672], ["C", 0.8333, 0.1667, 0.1672], ["Si", 1.0, 0.5, 0.2059], ["Si", 0.1667, 0.8333, 0.2059], ["Si", 0.0, 0.0, 0.2059], ["Si", 0.1667, 0.3333, 0.2059], ["Si", 0.3333, 0.6667, 0.2059], ["Si", 0.3333, 0.1667, 0.2059], ["Si", 0.5, 0.5, 0.2059], ["Si", 0.6667, 0.8333, 0.2059], ["Si", 0.5, 1.0, 0.2059], ["Si", 0.6667, 0.3333, 0.2059], ["Si", 0.8333, 0.6667, 0.2059], ["Si", 0.8333, 0.1667, 0.2059], ["C", 0.1667, 0.6667, 0.2188], ["C", 0.3333, 0.0, 0.2188], ["C", 0.1667, 0.1667, 0.2188], ["C", 0.3333, 0.5, 0.2188], ["C", 0.5, 0.8333, 0.2188], ["C", 0.5, 0.3333, 0.2188], ["C", 0.6667, 0.6667, 0.2188], ["C", 0.8333, 0.0, 0.2188], ["C", 0.6667, 0.1667, 0.2188], ["C", 0.8333, 0.5, 0.2188], ["C", 0.0, 0.8333, 0.2188], ["C", 0.0, 0.3333, 0.2188], ["H", 0.1667, 0.6667, 0.2406], ["H", 0.3333, 0.0, 0.2406], ["H", 0.1667, 0.1667, 0.2406], ["H", 0.3333, 0.5, 0.2406], ["H", 0.5, 0.8333, 0.2406], ["H", 0.5, 0.3333, 0.2406], ["H", 0.6667, 0.6667, 0.2406], ["H", 0.8333, 0.0, 0.2406], ["H", 0.6667, 0.1667, 0.2406], ["H", 0.8333, 0.5, 0.2406], ["H", 0.0, 0.8333, 0.2406], ["H", 0.0, 0.3333, 0.2406], ["N", 0.0045, 0.4902, 0.5965], ["Zn", 0.9873, 0.7456, 0.7564], ["N", 0.3377, 0.1749, 0.5977], ["Zn", 0.1494, 0.6715, 0.6143], ["O", 0.6567, 0.3203, 0.9095], ["O", 0.0531, 0.6623, 0.6501], ["O", 0.653, 0.5902, 0.7984], ["O", 0.2438, 0.0373, 0.7141], ["Zn", 0.3994, 0.8402, 0.8482], ["O", 0.3468, 0.8236, 0.6911], ["O", 0.3636, 0.2935, 0.9089], ["Zn", 0.1794, 0.6429, 0.7779], ["Y", 0.8793, 0.4231, 0.7685], ["Zn", 0.0519, 0.8436, 0.662], ["Zn", 0.2744, 0.947, 0.7438], ["Zn", 0.1575, 0.4782, 0.9452], ["O", 0.0243, 0.0367, 0.5927], ["Zn", 0.5887, 0.8187, 0.7514], ["N", 0.1001, 0.4351, 0.7772], ["O", 0.2938, 0.7382, 0.8114], ["O", 0.134, 0.2796, 0.8637], ["N", 0.8278, 0.2468, 0.7336], ["Zn", 0.9425, 0.8555, 0.611], ["O", 0.8314, 0.6583, 0.9667], ["Zn", 0.8526, 0.7109, 0.8093], ["Zn", 0.2586, 0.4361, 0.7568], ["N", 0.9992, 0.9699, 0.9036], ["Zn", 0.9339, 0.9929, 0.7891], ["O", 0.1795, 0.3261, 0.9642], ["Zn", 0.9738, 0.3168, 0.6146], ["O", 0.8018, 0.3188, 0.6488], ["Y", 0.8373, 0.5061, 0.6259], ["O", 0.6721, 0.3359, 0.9685], ["O", 0.3505, 0.1738, 0.9656], ["O", 0.3212, 0.6788, 0.5946], ["N", 0.3449, 0.0289, 0.7797], ["N", 0.197, 0.2878, 0.7287], ["Zn", 0.7378, 0.9647, 0.832], ["Y", 0.1736, 0.1381, 0.9368], ["N", 0.666, 0.817, 0.9622], ["Y", 0.8432, 0.8112, 0.9355], ["Zn", 0.5056, 0.3503, 0.6114], ["O", 0.1045, 0.4659, 0.695], ["Y", 0.4797, 0.6638, 0.9359], ["Zn", 0.039, 0.1039, 0.8787], ["Zn", 0.1768, 0.9678, 0.7983], ["O", 0.8242, 0.1556, 0.5935], ["Zn", 0.097, 0.4378, 0.8811], ["O", 0.2881, 0.0188, 0.9155], ["Y", 0.5264, 0.7962, 0.6813], ["Zn", 0.7364, 0.1124, 0.7906], ["N", 0.6949, 0.8624, 0.7175], ["Zn", 0.6569, 0.9923, 0.6138], ["O", 0.9763, 0.7768, 0.6982], ["Y", 0.3724, 0.433, 0.8735], ["O", 0.0164, 0.8981, 0.8188], ["O", 0.3325, 0.3098, 0.6641], ["Zn", 0.768, 0.0574, 0.7255], ["Y", 0.0659, 0.6723, 0.8368], ["O", 0.1498, 0.8236, 0.9673], ["Zn", 0.8292, 0.3239, 0.9515], ["Zn", 0.6229, 0.4627, 0.8286], ["O", 0.4656, 0.8446, 0.916], ["Zn", 0.395, 0.5868, 0.6172], ["Zn", 0.6841, 0.9968, 0.9521], ["Zn", 0.9931, 0.6479, 0.9475], ["O", 0.3332, 0.482, 0.8306], ["Y", 0.1195, 0.6798, 0.6986], ["O", 0.2529, 0.9921, 0.6492], ["O", 0.6977, 0.2711, 0.7928], ["Zn", 0.5152, 0.2108, 0.7767], ["Y", 0.3868, 0.2738, 0.7065], ["N", 0.247, 0.5274, 0.9072], ["Y", 0.4628, 0.1763, 0.8874], ["O", 0.9511, 0.6849, 0.9112], ["O", 0.4917, 0.5099, 0.9672], ["N", 0.0063, 0.4953, 0.9633], ["O", 0.4017, 0.6005, 0.6557], ["Zn", 0.3403, 0.0043, 0.613], ["Y", 0.4804, 0.663, 0.8065], ["N", 0.8434, 0.6747, 0.595], ["O", 0.5348, 0.5241, 0.7055], ["Zn", 0.5256, 0.5022, 0.6673], ["Zn", 0.8754, 0.065, 0.6522], ["O", 0.1665, 0.7367, 0.7441], ["Y", 0.1818, 0.1494, 0.6325], ["O", 0.5635, 0.819, 0.8441], ["N", 0.4758, 0.5027, 0.5945], ["N", 0.8939, 0.1109, 0.8128], ["O", 0.3288, 0.6769, 0.9659], ["O", 0.6431, 0.5138, 0.6389], ["Zn", 0.6633, 0.6531, 0.6085], ["Y", 0.0961, 0.3457, 0.8209], ["Zn", 0.3636, 0.01, 0.6827], ["O", 0.8311, 0.5628, 0.7434], ["O", 0.524, 0.0192, 0.9686], ["N", 0.9728, 0.9204, 0.7561], ["O", 0.499, 0.9986, 0.5943], ["Y", 0.7514, 0.5285, 0.8866], ["O", 0.4515, 0.6056, 0.7617], ["Y", 0.3451, 0.9047, 0.9439], ["O", 0.0219, 0.4596, 0.8482], ["Zn", 0.0327, 0.3164, 0.7262], ["Zn", 0.4287, 0.9164, 0.7898], ["N", 0.5319, 0.366, 0.8601], ["Zn", 0.2908, 0.7178, 0.8942], ["Zn", 0.1131, 0.0931, 0.7388], ["O", 0.6736, 0.3488, 0.5941], ["Zn", 0.2231, 0.4111, 0.6689], ["O", 0.5369, 0.3169, 0.744], ["N", 0.8454, 0.1663, 0.9628], ["Zn", 0.9591, 0.3554, 0.6693], ["O", 0.838, 0.6114, 0.8454], ["N", 0.0479, 0.2616, 0.6459], ["Zn", 0.8702, 0.8454, 0.7174], ["O", 0.0028, 0.985, 0.9652], ["O", 0.6293, 0.602, 0.9127], ["Y", 0.5384, 0.3754, 0.942], ["O", 0.968, 0.9481, 0.6456], ["Zn", 0.6446, 0.1426, 0.6641], ["Y", 0.6203, 0.5461, 0.7461], ["Zn", 0.1138, 0.8738, 0.8934], ["N", 0.6694, 0.9818, 0.6533], ["O", 0.1679, 0.8411, 0.5941], ["N", 0.2397, 0.8231, 0.8683], ["N", 0.598, 0.9061, 0.7853], ["O", 0.9892, 0.6433, 0.7929], ["N", 0.5396, 0.1958, 0.6876], ["Zn", 0.6652, 0.2526, 0.7175], ["O", 0.6676, 0.8336, 0.5941]]}, "structure_after_r2scan": {"lattice_angstrom": [[9.228, 5.328, 0.0], [-9.228, 5.328, 0.0], [0.0, 0.0, 48.922]], "sites_fractional": [["Si", 0.9991, 0.4991, 0.5619], ["Si", 0.1647, 0.8357, 0.5606], ["Si", 0.0025, 0.008, 0.5601], ["Si", 0.166, 0.3354, 0.5527], ["Si", 0.3295, 0.672, 0.5612], ["Si", 0.3361, 0.1705, 0.5627], ["Si", 0.4941, 0.5003, 0.5602], ["Si", 0.6664, 0.8325, 0.5605], ["Si", 0.499, 0.0014, 0.5608], ["Si", 0.6683, 0.3371, 0.561], ["Si", 0.8349, 0.6688, 0.5607], ["Si", 0.8283, 0.1625, 0.5604], ["C", 0.1638, 0.6679, 0.5479], ["C", 0.3326, 0.0023, 0.5482], ["C", 0.1705, 0.1705, 0.5471], ["C", 0.3305, 0.5052, 0.547], ["C", 0.4994, 0.8342, 0.5481], ["C", 0.4995, 0.3352, 0.5479], ["C", 0.6649, 0.6661, 0.5475], ["C", 0.8324, 0.9998, 0.5473], ["C", 0.6654, 0.168, 0.5478], ["C", 0.835, 0.5016, 0.5476], ["C", 0.0005, 0.8384, 0.5476], ["C", 0.9963, 0.3313, 0.5476], ["Si", 0.1659, 0.6672, 0.5092], ["Si", 0.3336, 0.0008, 0.5093], ["Si", 0.1677, 0.1666, 0.508], ["Si", 0.3334, 0.5016, 0.5079], ["Si", 0.4997, 0.8335, 0.5092], ["Si", 0.5003, 0.3333, 0.5093], ["Si", 0.6667, 0.6663, 0.509], ["Si", 0.8325, 0.999, 0.5088], ["Si", 0.6659, 0.1665, 0.5091], ["Si", 0.8338, 0.5007, 0.5092], ["Si", 0.9997, 0.8338, 0.5091], ["Si", 0.9985, 0.3329, 0.5081], ["C", 0.1667, 0.5, 0.4959], ["C", 0.3333, 0.8333, 0.4959], ["C", 0.1667, 1.0, 0.4959], ["C", 0.3333, 0.3333, 0.4959], ["C", 0.5, 0.6667, 0.4959], ["C", 0.5, 0.1667, 0.4959], ["C", 0.6667, 0.5, 0.4959], ["C", 0.8333, 0.8333, 0.4959], ["C", 0.6667, 1.0, 0.4959], ["C", 0.8333, 0.3333, 0.4959], ["C", 0.0, 0.6667, 0.4959], ["C", 0.0, 0.1667, 0.4959], ["Si", 0.1667, 0.5, 0.4572], ["Si", 0.3333, 0.8333, 0.4572], ["Si", 0.1667, 1.0, 0.4572], ["Si", 0.3333, 0.3333, 0.4572], ["Si", 0.5, 0.6667, 0.4572], ["Si", 0.5, 0.1667, 0.4572], ["Si", 0.6667, 0.5, 0.4572], ["Si", 0.8333, 0.8333, 0.4572], ["Si", 0.6667, 1.0, 0.4572], ["Si", 0.8333, 0.3333, 0.4572], ["Si", 0.0, 0.6667, 0.4572], ["Si", 0.0, 0.1667, 0.4572], ["C", 0.1667, 0.6667, 0.4443], ["C", 0.3333, 0.0, 0.4443], ["C", 0.1667, 0.1667, 0.4443], ["C", 0.3333, 0.5, 0.4443], ["C", 0.5, 0.8333, 0.4443], ["C", 0.5, 0.3333, 0.4443], ["C", 0.6667, 0.6667, 0.4443], ["C", 0.8333, 0.0, 0.4443], ["C", 0.6667, 0.1667, 0.4443], ["C", 0.8333, 0.5, 0.4443], ["C", 0.0, 0.8333, 0.4443], ["C", 0.0, 0.3333, 0.4443], ["Si", 0.1667, 0.6667, 0.4057], ["Si", 0.3333, 0.0, 0.4057], ["Si", 0.1667, 0.1667, 0.4057], ["Si", 0.3333, 0.5, 0.4057], ["Si", 0.5, 0.8333, 0.4057], ["Si", 0.5, 0.3333, 0.4057], ["Si", 0.6667, 0.6667, 0.4057], ["Si", 0.8333, 0.0, 0.4057], ["Si", 0.6667, 0.1667, 0.4057], ["Si", 0.8333, 0.5, 0.4057], ["Si", 0.0, 0.8333, 0.4057], ["Si", 0.0, 0.3333, 0.4057], ["C", 1.0, 0.5, 0.393], ["C", 0.1667, 0.8333, 0.393], ["C", 0.0, 0.0, 0.393], ["C", 0.1667, 0.3333, 0.393], ["C", 0.3333, 0.6667, 0.393], ["C", 0.3333, 0.1667, 0.393], ["C", 0.5, 0.5, 0.393], ["C", 0.6667, 0.8333, 0.393], ["C", 0.5, 1.0, 0.393], ["C", 0.6667, 0.3333, 0.393], ["C", 0.8333, 0.6667, 0.393], ["C", 0.8333, 0.1667, 0.393], ["Si", 1.0, 0.5, 0.3543], ["Si", 0.1667, 0.8333, 0.3543], ["Si", 0.0, 0.0, 0.3543], ["Si", 0.1667, 0.3333, 0.3543], ["Si", 0.3333, 0.6667, 0.3543], ["Si", 0.3333, 0.1667, 0.3543], ["Si", 0.5, 0.5, 0.3543], ["Si", 0.6667, 0.8333, 0.3543], ["Si", 0.5, 1.0, 0.3543], ["Si", 0.6667, 0.3333, 0.3543], ["Si", 0.8333, 0.6667, 0.3543], ["Si", 0.8333, 0.1667, 0.3543], ["C", 0.1667, 0.6667, 0.3414], ["C", 0.3333, 0.0, 0.3414], ["C", 0.1667, 0.1667, 0.3414], ["C", 0.3333, 0.5, 0.3414], ["C", 0.5, 0.8333, 0.3414], ["C", 0.5, 0.3333, 0.3414], ["C", 0.6667, 0.6667, 0.3414], ["C", 0.8333, 0.0, 0.3414], ["C", 0.6667, 0.1667, 0.3414], ["C", 0.8333, 0.5, 0.3414], ["C", 0.0, 0.8333, 0.3414], ["C", 0.0, 0.3333, 0.3414], ["H", 0.1667, 0.6667, 0.3195], ["H", 0.3333, 0.0, 0.3195], ["H", 0.1667, 0.1667, 0.3195], ["H", 0.3333, 0.5, 0.3195], ["H", 0.5, 0.8333, 0.3195], ["H", 0.5, 0.3333, 0.3195], ["H", 0.6667, 0.6667, 0.3195], ["H", 0.8333, 0.0, 0.3195], ["H", 0.6667, 0.1667, 0.3195], ["H", 0.8333, 0.5, 0.3195], ["H", 0.0, 0.8333, 0.3195], ["H", 0.0, 0.3333, 0.3195], ["Si", 0.002, 0.4963, 0.999], ["Si", 0.1618, 0.8295, 0.0008], ["Si", 0.9981, 0.9942, 0.9993], ["Si", 0.1684, 0.3289, 0.9984], ["Si", 0.3315, 0.6667, 0.9999], ["Si", 0.3366, 0.1659, 0.9997], ["Si", 0.4979, 0.5004, 0.0009], ["Si", 0.666, 0.8268, 0.9981], ["Si", 0.5063, 0.0028, 0.0015], ["Si", 0.6684, 0.3321, 0.0022], ["Si", 0.8318, 0.6616, 0.0007], ["Si", 0.8388, 0.1661, 0.9979], ["C", 0.1656, 0.6649, 0.0128], ["C", 0.3338, 0.9978, 0.0123], ["C", 0.1671, 0.1627, 0.0118], ["C", 0.3308, 0.4988, 0.0125], ["C", 0.5013, 0.8315, 0.0123], ["C", 0.5, 0.3332, 0.0131], ["C", 0.6664, 0.664, 0.0128], ["C", 0.8326, 0.9963, 0.0116], ["C", 0.6716, 0.1672, 0.0136], ["C", 0.8364, 0.4984, 0.0132], ["C", 0.9974, 0.8301, 0.0133], ["C", 0.0036, 0.3313, 0.0119], ["Si", 0.1662, 0.6658, 0.0514], ["Si", 0.3332, 0.9996, 0.0513], ["Si", 0.1663, 0.166, 0.0509], ["Si", 0.3321, 0.4996, 0.0512], ["Si", 0.5005, 0.8327, 0.0512], ["Si", 0.4996, 0.3333, 0.0516], ["Si", 0.6668, 0.6668, 0.0514], ["Si", 0.8329, 0.9993, 0.0506], ["Si", 0.6683, 0.1667, 0.0517], ["Si", 0.8345, 0.5, 0.0516], ["Si", 0.9992, 0.8328, 0.0516], ["Si", 0.0005, 0.3328, 0.0508], ["C", 0.1667, 0.5, 0.0642], ["C", 0.3333, 0.8333, 0.0642], ["C", 0.1667, 1.0, 0.0642], ["C", 0.3333, 0.3333, 0.0642], ["C", 0.5, 0.6667, 0.0642], ["C", 0.5, 0.1667, 0.0642], ["C", 0.6667, 0.5, 0.0642], ["C", 0.8333, 0.8333, 0.0642], ["C", 0.6667, 1.0, 0.0642], ["C", 0.8333, 0.3333, 0.0642], ["C", 0.0, 0.6667, 0.0642], ["C", 0.0, 0.1667, 0.0642], ["Si", 0.1667, 0.5, 0.1029], ["Si", 0.3333, 0.8333, 0.1029], ["Si", 0.1667, 1.0, 0.1029], ["Si", 0.3333, 0.3333, 0.1029], ["Si", 0.5, 0.6667, 0.1029], ["Si", 0.5, 0.1667, 0.1029], ["Si", 0.6667, 0.5, 0.1029], ["Si", 0.8333, 0.8333, 0.1029], ["Si", 0.6667, 1.0, 0.1029], ["Si", 0.8333, 0.3333, 0.1029], ["Si", 0.0, 0.6667, 0.1029], ["Si", 0.0, 0.1667, 0.1029], ["C", 0.1667, 0.6667, 0.1158], ["C", 0.3333, 0.0, 0.1158], ["C", 0.1667, 0.1667, 0.1158], ["C", 0.3333, 0.5, 0.1158], ["C", 0.5, 0.8333, 0.1158], ["C", 0.5, 0.3333, 0.1158], ["C", 0.6667, 0.6667, 0.1158], ["C", 0.8333, 0.0, 0.1158], ["C", 0.6667, 0.1667, 0.1158], ["C", 0.8333, 0.5, 0.1158], ["C", 0.0, 0.8333, 0.1158], ["C", 0.0, 0.3333, 0.1158], ["Si", 0.1667, 0.6667, 0.1544], ["Si", 0.3333, 0.0, 0.1544], ["Si", 0.1667, 0.1667, 0.1544], ["Si", 0.3333, 0.5, 0.1544], ["Si", 0.5, 0.8333, 0.1544], ["Si", 0.5, 0.3333, 0.1544], ["Si", 0.6667, 0.6667, 0.1544], ["Si", 0.8333, 0.0, 0.1544], ["Si", 0.6667, 0.1667, 0.1544], ["Si", 0.8333, 0.5, 0.1544], ["Si", 0.0, 0.8333, 0.1544], ["Si", 0.0, 0.3333, 0.1544], ["C", 1.0, 0.5, 0.1672], ["C", 0.1667, 0.8333, 0.1672], ["C", 0.0, 0.0, 0.1672], ["C", 0.1667, 0.3333, 0.1672], ["C", 0.3333, 0.6667, 0.1672], ["C", 0.3333, 0.1667, 0.1672], ["C", 0.5, 0.5, 0.1672], ["C", 0.6667, 0.8333, 0.1672], ["C", 0.5, 1.0, 0.1672], ["C", 0.6667, 0.3333, 0.1672], ["C", 0.8333, 0.6667, 0.1672], ["C", 0.8333, 0.1667, 0.1672], ["Si", 1.0, 0.5, 0.2059], ["Si", 0.1667, 0.8333, 0.2059], ["Si", 0.0, 0.0, 0.2059], ["Si", 0.1667, 0.3333, 0.2059], ["Si", 0.3333, 0.6667, 0.2059], ["Si", 0.3333, 0.1667, 0.2059], ["Si", 0.5, 0.5, 0.2059], ["Si", 0.6667, 0.8333, 0.2059], ["Si", 0.5, 1.0, 0.2059], ["Si", 0.6667, 0.3333, 0.2059], ["Si", 0.8333, 0.6667, 0.2059], ["Si", 0.8333, 0.1667, 0.2059], ["C", 0.1667, 0.6667, 0.2188], ["C", 0.3333, 0.0, 0.2188], ["C", 0.1667, 0.1667, 0.2188], ["C", 0.3333, 0.5, 0.2188], ["C", 0.5, 0.8333, 0.2188], ["C", 0.5, 0.3333, 0.2188], ["C", 0.6667, 0.6667, 0.2188], ["C", 0.8333, 0.0, 0.2188], ["C", 0.6667, 0.1667, 0.2188], ["C", 0.8333, 0.5, 0.2188], ["C", 0.0, 0.8333, 0.2188], ["C", 0.0, 0.3333, 0.2188], ["H", 0.1667, 0.6667, 0.2406], ["H", 0.3333, 0.0, 0.2406], ["H", 0.1667, 0.1667, 0.2406], ["H", 0.3333, 0.5, 0.2406], ["H", 0.5, 0.8333, 0.2406], ["H", 0.5, 0.3333, 0.2406], ["H", 0.6667, 0.6667, 0.2406], ["H", 0.8333, 0.0, 0.2406], ["H", 0.6667, 0.1667, 0.2406], ["H", 0.8333, 0.5, 0.2406], ["H", 0.0, 0.8333, 0.2406], ["H", 0.0, 0.3333, 0.2406], ["N", 0.0016, 0.4855, 0.5967], ["Zn", 0.9844, 0.7343, 0.7561], ["N", 0.3336, 0.171, 0.598], ["Zn", 0.1457, 0.6664, 0.614], ["O", 0.6586, 0.3159, 0.9104], ["O", 0.0518, 0.6505, 0.6507], ["O", 0.6566, 0.594, 0.7986], ["O", 0.2351, 0.0229, 0.7154], ["Zn", 0.3946, 0.8327, 0.8492], ["O", 0.3364, 0.8081, 0.6913], ["O", 0.3609, 0.2844, 0.9086], ["Zn", 0.1796, 0.6331, 0.7768], ["Y", 0.8693, 0.4174, 0.7729], ["Zn", 0.0489, 0.8312, 0.6607], ["Zn", 0.274, 0.945, 0.7459], ["Zn", 0.1438, 0.4624, 0.9447], ["O", 0.0233, 0.0355, 0.5931], ["Zn", 0.5733, 0.7962, 0.7481], ["N", 0.0945, 0.4244, 0.7742], ["O", 0.2926, 0.7257, 0.8102], ["O", 0.1354, 0.2546, 0.8596], ["N", 0.8047, 0.2137, 0.7412], ["Zn", 0.9318, 0.854, 0.6109], ["O", 0.8308, 0.6573, 0.967], ["Zn", 0.8482, 0.7032, 0.8122], ["Zn", 0.2648, 0.4272, 0.7558], ["N", 0.0006, 0.9648, 0.9047], ["Zn", 0.9295, 0.9767, 0.7866], ["O", 0.1786, 0.3218, 0.9644], ["Zn", 0.9761, 0.3148, 0.6145], ["O", 0.794, 0.3166, 0.6505], ["Y", 0.8321, 0.4996, 0.6256], ["O", 0.6688, 0.3345, 0.9688], ["O", 0.3489, 0.1735, 0.9659], ["O", 0.3201, 0.6746, 0.595], ["N", 0.34, 0.02, 0.7826], ["N", 0.1841, 0.2694, 0.73], ["Zn", 0.7247, 0.9751, 0.8241], ["Y", 0.1711, 0.1331, 0.9377], ["N", 0.6603, 0.8122, 0.9621], ["Y", 0.8394, 0.8082, 0.9365], ["Zn", 0.5031, 0.3455, 0.6113], ["O", 0.0831, 0.4454, 0.6986], ["Y", 0.4747, 0.6536, 0.9364], ["Zn", 0.0399, 0.0852, 0.8772], ["Zn", 0.1731, 0.9563, 0.8017], ["O", 0.8253, 0.1551, 0.5936], ["Zn", 0.0873, 0.4058, 0.879], ["O", 0.2897, 0.0089, 0.9151], ["Y", 0.5167, 0.79, 0.6782], ["Zn", 0.7603, 0.0938, 0.7752], ["N", 0.682, 0.8476, 0.7141], ["Zn", 0.6568, 0.991, 0.6131], ["O", 0.9669, 0.7612, 0.6968], ["Y", 0.369, 0.4173, 0.8723], ["O", 0.0041, 0.8997, 0.8183], ["O", 0.3254, 0.2951, 0.6667], ["Zn", 0.7564, 0.0427, 0.7216], ["Y", 0.065, 0.6468, 0.8366], ["O", 0.1506, 0.8251, 0.9671], ["Zn", 0.8232, 0.3221, 0.9508], ["Zn", 0.6416, 0.4249, 0.8275], ["O", 0.4468, 0.8186, 0.9137], ["Zn", 0.3817, 0.5705, 0.6175], ["Zn", 0.6889, 0.9966, 0.9531], ["Zn", 0.992, 0.6469, 0.9482], ["O", 0.3322, 0.4765, 0.8297], ["Y", 0.1085, 0.6652, 0.6993], ["O", 0.2513, 0.9841, 0.6494], ["O", 0.682, 0.3185, 0.7997], ["Zn", 0.504, 0.207, 0.7822], ["Y", 0.3798, 0.2609, 0.7087], ["N", 0.2288, 0.4988, 0.9063], ["Y", 0.4634, 0.171, 0.8884], ["O", 0.9484, 0.6766, 0.9113], ["O", 0.4905, 0.5053, 0.9675], ["N", 0.0028, 0.4919, 0.9634], ["O", 0.3897, 0.5821, 0.6565], ["Zn", 0.3378, 0.0002, 0.6125], ["Y", 0.4869, 0.6572, 0.8068], ["N", 0.8386, 0.6708, 0.5956], ["O", 0.5348, 0.5049, 0.7078], ["Zn", 0.519, 0.4868, 0.669], ["Zn", 0.8725, 0.0605, 0.6516], ["O", 0.167, 0.7343, 0.7444], ["Y", 0.1809, 0.142, 0.633], ["O", 0.5646, 0.8322, 0.8413], ["N", 0.4714, 0.4967, 0.5947], ["N", 0.8904, 0.1113, 0.8057], ["O", 0.3264, 0.6722, 0.9658], ["O", 0.636, 0.5059, 0.6399], ["Zn", 0.6566, 0.6455, 0.6091], ["Y", 0.0992, 0.3289, 0.8182], ["Zn", 0.3536, 0.9959, 0.6835], ["O", 0.8324, 0.5439, 0.7437], ["O", 0.5202, 0.0135, 0.9679], ["N", 0.9502, 0.8953, 0.7534], ["O", 0.498, 0.9972, 0.5945], ["Y", 0.7482, 0.5232, 0.8874], ["O", 0.4513, 0.5928, 0.7618], ["Y", 0.3422, 0.8885, 0.9435], ["O", 0.0155, 0.4304, 0.8456], ["Zn", 0.0245, 0.3147, 0.7328], ["Zn", 0.4288, 0.9068, 0.7897], ["N", 0.5328, 0.359, 0.8601], ["Zn", 0.2698, 0.6888, 0.8937], ["Zn", 0.0968, 0.0711, 0.7375], ["O", 0.6711, 0.3447, 0.5943], ["Zn", 0.2142, 0.3962, 0.6705], ["O", 0.5299, 0.2996, 0.747], ["N", 0.8482, 0.1688, 0.9627], ["Zn", 0.9554, 0.35, 0.6693], ["O", 0.8426, 0.5961, 0.8459], ["N", 0.0456, 0.2576, 0.6464], ["Zn", 0.8541, 0.8256, 0.7144], ["O", 0.9987, 0.9818, 0.9655], ["O", 0.6249, 0.5937, 0.913], ["Y", 0.5339, 0.3692, 0.9425], ["O", 0.965, 0.9423, 0.6465], ["Zn", 0.6403, 0.1387, 0.6652], ["Y", 0.6234, 0.5311, 0.7484], ["Zn", 0.1115, 0.8639, 0.8941], ["N", 0.6663, 0.9796, 0.6527], ["O", 0.1655, 0.8368, 0.5944], ["N", 0.2276, 0.8032, 0.8677], ["N", 0.596, 0.898, 0.7816], ["O", 0.9902, 0.6408, 0.7935], ["N", 0.532, 0.1752, 0.6915], ["Zn", 0.6453, 0.2266, 0.723], ["O", 0.6693, 0.8314, 0.5944]]}, "definitions": "The barrier for holes is the channel's valence edge less the insulator's, and that for electrons is the insulator's conduction edge less the channel's. By our own rule, the glass's valence edge passes over one filled level for every 20 anions, which in oxides usually puts it 0.2 to 0.7 eV under the highest, and with nitrogen can put it further. Its conduction edge passes over up to as many empty levels that are spread over fewer than ten atoms.", "notes_on_the_results": {"known_limit": "Against 12 measured cases on GaN and SiC, ten of this method's conduction edges were within about 0.8 eV, as often high as low. MgO's was about 3 eV too low, and that of an oxide of Al and Ti 1.5 eV too high. So a change in the barrier for electrons between insulators was no better than predicting none. "}, "run_times": ["r²SCAN and HSE06 on the channel's crystal (8 atoms): 8 s on 16 vCPUs (Intel Xeon).", "melt, quench and vibrations of the glass with PET-MAD, 6 runs (126 atoms): 3,114 to 3,399 s each on 4 vCPUs (AMD EPYC).", "r²SCAN relaxation of the glass in the DFT code, 6 runs (126 atoms): 199 to 712 s each on 16 vCPUs (AMD EPYC, Intel Xeon).", "levels of the glass in the DFT code, once with HSE06 and twice with dielectric-dependent PBE0, 6 runs (126 atoms): 423 to 978 s each on 16 vCPUs (AMD EPYC, Intel Xeon).", "melt and quench of the insulator on the channel with PET-MAD, 10 runs (298 atoms): 937 to 2,145 s each on 16 vCPUs (AMD EPYC).", "r²SCAN relaxation of the stack in the DFT code, 10 runs (394 atoms): 238 to 745 s each on 16 vCPUs (AMD EPYC, Intel Xeon)."]}